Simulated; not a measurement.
{"formula": "Ca2Ag5Zn5", "space_group": "Pmmm", "property": "plasma frequency and Fermi velocity", "method": {"name": "r²SCAN", "program": "The DFT code and BoltzTraP2 26.3.1", "known_error": "In our tests on 28 metals, its plasma frequencies missed the measured ones by 13% in the median and were mostly too high, most of all in the magnets Fe and FeSn, at 1.7 and 2.6 times the measured."}, "notes": ["BoltzTraP2 interpolated the bands from 2796 irreducible k-points. The sums over the Fermi surface are at 300 K, without spin–orbit coupling. The plasma frequency is Drude's, unscreened. All electrons are taken to have one mean free path λ, which isn't calculated. Correlations that make electrons heavier are left out."], "values": {"plasma_frequency_eV": 6.41, "rms_fermi_velocity_1e5_m_per_s": 8.5, "resistivity_times_mean_free_path_1e-16_ohm_m2": 11.0, "lowest_plasma_frequency_eV": 5.6, "highest_plasma_frequency_eV": 7.24, "resistivity_times_mean_free_path_along_best_axis_1e-16_ohm_m2": 9.22, "resistivity_times_mean_free_path_along_worst_axis_1e-16_ohm_m2": 13.9}, "structure": {"cell": {"a": 4.479, "b": 5.307, "c": 9.482}, "sites": [["Ca", "1a", 0, 0, 0], ["Ca", "1g", 0, 0.5, 0.5], ["Ag", "1d", 0.5, 0, 0.5], ["Ag", "2q", 0, 0, 0.3207], ["Ag", "2r", 0, 0.5, 0.1666], ["Zn", "1f", 0.5, 0.5, 0], ["Zn", "4v", 0.5, 0.2502, 0.2457]], "relaxed_in": "r²SCAN", "starting_structure": "a calculated one from the Alexandria database"}, "ground_state": {"method": "r²SCAN", "program": "dft", "energy_above_hull_meV_per_atom": 1, "magnetic_order": "none"}, "notes_on_the_results": {"notes": ["The plasma frequency is 7.24 eV along a, 6.29 along b and 5.60 along c, with a root mean square of 6.41. On their own k-mesh, these sums have 0.41 states per eV and atom at the Fermi level.", "The resistivity times λ is 9.22 × 10⁻¹⁶ Ω m² along a, 10.8 along b and 13.9 along c, with a harmonic mean of 11.0."]}, "run_times": {"this_property": ["r²SCAN single point with band energies, 12 runs (12 atoms, 210 k-points): from 11 s (bands at 72 k-points) to 37 s (bands at 932 k-points) on 16 vCPUs (AMD EPYC), summing to 4.7 min.", "BoltzTraP2, band interpolation and Boltzmann transport, 5 runs (12 atoms): from 8 s (7 bands, 72 irreducible k-points) to 72 s (8 bands, 2,796 irreducible k-points) on 4 vCPUs (AMD EPYC), summing to 2.0 min.", "Together these used 83 vCPU-minutes."]}}